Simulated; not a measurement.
{"formula": "LaInSn6", "space_group": "P4/mmm", "property": "optical response and colour of a metal", "method": {"name": "r²SCAN", "program": "dft", "known_error": "In our tests on 21 metals, its reflectance near 633 nm missed the measured one by 4 percentage points in the median, but by 19 to 28 in copper, TiN and AuAl₂, and in an earlier test by 38 in VN."}, "notes": ["The spectrum is that of independent particles, without local fields or spin–orbit coupling. The free electrons' damping isn't calculated, but taken as 0.1 eV. The transitions between bands are smeared by 0.1 eV, and their lifetimes, which would smooth peaks and dips, are left out.", "A reflectance is a flat surface's at normal incidence, and the colour is that of its mirror reflection in daylight. They and ε are means over polarisations. The film is free-standing and has that mean ε, and the sunlight is AM1.5G. The sphere is far smaller than the wavelength, and a value for a range is a mean over photon energy. The dip is the lowest clear local minimum from 390 to 750 nm, and its place is only rough.", "r²SCAN misplaces the f levels of La, so the transitions from or to them are unreliable.", "The lowest plasmon is taken as the first energy at which ε₁ rises through zero with an ε₂ under 2, or under 5 if that zero is sharp. The strongest peak of energy loss can lie far higher. Over 8 eV ε₁ often grazes zero, so the plasmon can be many eV wide, and another zero could have counted. Its energy hasn't been tested against measurement.", "The remaining notes are on the crystal's structure and ground state.", "r²SCAN puts grey tin, the reference for Sn, about 0.1 eV per atom too far below white tin, the metal (against the real difference in Mehl et al., arXiv:2010.07168). So a metal's formation energy can be about 0.1 eV too high for each Sn atom, as our fit to measured intermetallics also finds, with a wide scatter. That changes its energy above the hull only where elemental Sn is a competing phase."], "values": {"unscreened_plasma_energy_of_free_electrons_eV": 5.23, "least_unscreened_plasma_energy_over_polarisations_eV": 5.02, "polarisation_of_plasmon_and_onset": "along c", "lowest_plasmon_eV": 12.99, "interband_onset_eV": null, "reflectance_percent": {"450 nm": 74, "550 nm": 72, "633 nm": 75, "650 nm": 76}, "permittivity_at_633_nm": {"ε1": -21, "ε2": 27}, "dip_in_reflectance": {"wavelength_nm": 540, "reflectance_percent": 72}, "interband_ε2": {"0.5 eV": 158, "0.75 eV": 97, "1 eV": 79, "1.25 eV": 66, "1.5 eV": 43, "2 eV": 26, "3 eV": 15, "5 eV": 3.6}, "plasmonic_quality_−ε1/ε2_at_633_nm": 0.8, "colour_CIELAB": {"L*": 88, "a*": 2, "b*": -1, "C*": 2}, "sunlight_absorbed_by_an_opaque_piece_percent": 23, "daylight_through_a_10_nm_film_percent": 13, "width_of_hyperbolic_range_eV": 0.0, "absorption_of_a_small_sphere_in_water_um2_per_um3": {"400 to 700 nm": 8.4, "700 to 1350 nm": 2.0}, "mean_interband_ε2_from_800_to_2500_nm": 82}, "structure": {"cell": {"a": 6.889, "c": 4.605}, "sites": [["La", "1a", 0, 0, 0], ["In", "1c", 0.5, 0.5, 0], ["Sn", "2f", 0, 0.5, 0], ["Sn", "4k", 0.2665, 0.2665, 0.5]], "relaxed_in": "r²SCAN", "starting_structure": "a calculated one from the Alexandria database"}, "ground_state": {"method": "r²SCAN", "program": "dft", "energy_above_hull_meV_per_atom": 119, "magnetic_order": "none"}, "notes_on_the_results": {"notes": ["The free electrons' plasma energy is 5.23 eV (5.0 across c and 5.6 along c). The plasmon is given for light polarised along c, where the crystal conducts best. With the transitions between bands, the lowest plasmon lies at 12.99 eV, where that polarisation's ε₁ rises through zero and ε₂, with the free electrons' part, is 0.21.", "For light polarised along c, the ε₂ of the transitions between bands is already over 1 at 0.3 eV, the lowest energy that is looked at, so no onset is given. A clear window, in which it stays under 1 just above the plasmon, is looked for only where the plasmon lies under 5 eV.", "The absorption of a small sphere of it in water has no strong, clear peak between 0.5 and 5 eV, but rises to 71 μm² per μm³ by 5 eV. The sphere's plasmon needs ε₁ near −3.5 and a small ε₂."]}, "run_times": {"this_property": ["r²SCAN single point with independent-particle optics (8 atoms, 300 k-points, 150-point k-mesh for the optics, 127 bands, k·p interpolation between the k-points): 77 s on 4 vCPUs (AMD EPYC)."]}}